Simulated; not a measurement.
{"property": "adsorption energy", "adsorbate": "H2S", "adsorbate_name": "hydrogen sulfide", "adsorbate_formula": "H2S", "surface": "α-quartz SiO₂(0001) with 9.7 geminal silanols per nm²", "series": ["Adsorption of the hydrides of Si, P, S and Cl on α-quartz SiO₂(0001) with 9.7 geminal silanols per nm², changing the element", "Adsorption of the hydrides of group 16 on α-quartz SiO₂(0001) with 9.7 geminal silanols per nm², changing the element", "Adsorption of H2S and the thiols, RSH, on α-quartz SiO₂(0001) with 9.7 geminal silanols per nm², changing the group R", "Adsorption of H2S on hydroxylated SiO₂, changing its form and face", "Adsorption of H2S on α-quartz SiO₂(0001), changing how the surface is ended"], "definition": "The energy of the slab with one adsorbate, less those of the relaxed clean slab and the free adsorbate, so that a negative one means binding. It has no zero-point, thermal or spin–orbit term.", "method": "Plane-wave PAW DFT, with a dipole correction and Gaussian smearing of 0.01 eV, extrapolated to none. r²SCAN+rVV10 relaxed the slabs at a cutoff of 570 eV with the Γ point. rev-vdW-DF2, RPBE-D3, HSE06-D3 and ωB97M-V are self-consistent single points on those structures, at 510 eV (570 for ωB97M-V). D3 is the dftd3 library's, with zero damping for RPBE and Becke–Johnson damping for HSE06. The free adsorbate is in a box, at Γ. The DFT code's cutoffs are the middle of a smooth edge, and its single points have its search for lower electronic states. The slab's runs have no spin, and that with the adsorbate was tested for a magnetic state.", "slab": "The slab was cut from the bulk crystal, with five planes of Si. Its lowest layers are held at the bulk's places, and their cut bonds are capped with OH. Its top was annealed with the learned potential PET-MAD-S 1.6, and r²SCAN+rVV10 then chose among several forms. Its cell has 35 Si, 84 O and 28 H, and one adsorbate on one side, which is 0.70 per nm².", "search": "The learned potential PET-MAD with D3 and another learned potential proposed poses from 208 starts and 48 further moves. DFT took a few steps in 10 trials, and went on to relax 4. The search was for the whole molecule, and didn't look for its reactions, whose products may lie much lower. Starts were put in contact, so a barrier may lie between the gas and a structure here.", "known_errors": "Against 14 measured energies of small molecules on hydroxylated silica, r²SCAN+rVV10 failed our check. It missed them by 0.51 eV on average (95% of their mean), mostly binding too strongly, and changes between like cases by 0.30 eV (326%). The other methods' errors in the energies were 83% in rev-vdW-DF2, 78% in RPBE-D3, 101% in HSE06-D3 and 93% in ωB97M-V. All but one of those cases set a powder against the best site of a small patch of glass, which has deep hollows and strained Si. They leave out additions across a Si–O bond, by a rule made after the first results. On quartz, the one crystal, r²SCAN+rVV10's error was 5%. In 76 adsorptions of molecules on silicon and, less often, its oxide and nitride, mostly weak ones, the mean differences from our values corrected to CCSD(T) were 8% (0.05 eV) for r²SCAN+rVV10, 10% for rev-vdW-DF2, 12% for ωB97M-V, 15% for RPBE-D3 and 17% for HSE06-D3. In 70 random cases, two searches that were at least as thorough as this one differed by over 0.05 eV in five (by up to 1.2 eV, or about 50%), and in a sixth only one of them found a minimum with the molecule whole. So a lower structure is missed in a few per cent or more. In 25 cases, 1.3 to 2 times the area moved the energy by 0.02 eV on average (1%), and 0.19 at most. In 27 cases on nine crystalline faces, a slab half as thick again moved it by 0.01 eV on average (1%) and 0.08 at most, but on rutile TiO₂(110) the thickness moved it by up to 0.3 eV (12%).", "adsorption_energy_eV": {"r²SCAN+rVV10": -0.27, "rev-vdW-DF2": -0.21, "RPBE-D3": -0.21, "HSE06-D3": -0.26, "ωB97M-V": -0.26}, "agreement": "The 5 functionals agree on the sign. They span 0.06 eV, or 22% of r²SCAN+rVV10's value.", "in_r²SCAN+rVV10": {"geometry": {"about": "A bond here is a distance within 0.4 Å of the sum of two covalent radii, or 0.3 Å with H.", "binding": "No atom of it is within bonding distance of the surface, and it has no ordinary hydrogen bond.", "pair_that_comes_nearest_to_a_bond_ang": {"adsorbate S to surface Si": 3.79}, "height_of_its_lowest_S_over_the_outermost_O_ang": 2.2, "its_most_changed_bonds_free_and_adsorbed_ang": {"S–H": [[1.341, 1.342], [1.341, 1.342]]}, "largest_move_in_the_slab_but_for_H_ang": {"O": 0.04}, "shortest_distance_to_its_periodic_images_ang": 11.18}, "parts_of_the_energy_eV": {"straining_the_slab": 0.01, "straining_the_adsorbate": 0.0, "joining_the_two_in_those_shapes": -0.28}, "rVV10's_term_within_the_whole_eV": -0.12, "bader_charges_e": {"net_on_the_adsorbate's_atoms": 0.02}, "dipole_of_the_free_adsorbate_debye": 1.01, "shift_of_the_vacuum_level_on_adsorption_eV": -0.07, "vibrations": {"about": "Harmonic and unscaled. The slab is fixed. Modes against the surface are rough, and those under 100 cm⁻¹ aren't listed.", "free_per_cm": [2717, 2702, 1202], "adsorbed_per_cm": [2708, 2692, 1197, 227, 173, 102], "change_of_zero_point_energy_on_adsorption_eV": 0.04}, "other_relaxed_structures": [{"binding": "No atom of it is within bonding distance of the surface. It accepts 1 hydrogen bond.", "energy_from_the_same_zero_eV": -0.26}, {"binding": "No atom of it is within bonding distance of the surface. It donates 1 hydrogen bond and accepts 1 hydrogen bond.", "energy_from_the_same_zero_eV": -0.24}], "structure": {"about": "In Å, from the slab's nearest atom, with z along the outward normal.", "cell_ang": [[12.878, 0.0, 0.0], [-6.439, 11.153, 0.0], [0.0, 0.0, 26.0]], "adsorbate": ["S -2.36 0.38 2.16", "H -2.90 -0.85 2.19", "H -1.16 -0.07 2.57"], "nearest_atoms_of_the_slab": ["H 0.00 0.00 0.00", "O -3.29 -2.34 -0.20", "H -1.27 -1.95 0.08", "O -4.93 -0.19 0.08", "O -0.31 -1.79 0.10", "H -2.17 2.78 0.14", "Si -4.01 -1.09 -0.93", "O 0.43 0.85 -0.21", "H -4.59 1.58 -0.02", "H -3.69 -3.22 -0.04", "O -1.23 3.01 0.09", "O -4.19 2.45 -0.21", "O -2.75 -0.20 -1.43", "H -5.89 -0.38 0.06"]}}, "orbital_levels_from_the_vacuum_eV": {"about": "A thin slab's edges differ from a thick crystal's, and may be those of either face. An empty level within 1.2 eV of the vacuum is left out.", "r²SCAN+rVV10": {"clean_slab_over_the_whole_zone": {"highest_filled": -8.37, "lowest_empty": -1.91}, "free_adsorbate": {"highest_filled": -6.54}, "with_the_adsorbate_on_the_mesh": {"highest_filled": -6.75, "lowest_empty": -1.84, "shares_of_those_on_the_adsorbate": [0.94, 0.01]}}, "HSE06": {"clean_slab_over_the_whole_zone": {"highest_filled": -9.29, "lowest_empty": -1.64}, "free_adsorbate": {"highest_filled": -7.17}, "with_the_adsorbate_on_the_mesh": {"highest_filled": -7.33, "lowest_empty": -1.59, "shares_of_those_on_the_adsorbate": [0.94, 0.03]}}}, "runs_below": "They are those on the slab with its adsorbate, and any that ran out of memory. The references' had like inputs, and are left out with their warnings. The first steps were stopped after six on purpose, which the DFT code can call a failure.", "run_times": ["relaxations with a learned potential, and not DFT, 2 runs (150 atoms): 1 to 20 s each on one shared H100.", "anneals by molecular dynamics, and relaxations with a learned potential, and not DFT (150 atoms): 37 s on one shared H100.", "search for poses with the learned potential PET-MAD-S 1.6.0 and D3 (150 atoms): 904 s on 16 vCPUs (Intel Xeon).", "r²SCAN+rVV10 first steps from several poses in the DFT code, 3 runs (150 atoms): 132 to 203 s each on 8 vCPUs (AMD EPYC).", "r²SCAN+rVV10 relaxation, 3 runs (150 atoms): 20 to 109 s each on 8 vCPUs (AMD EPYC).", "r²SCAN+rVV10 forces at displaced structures, for vibrations, in the DFT code (150 atoms): 316 s on 8 vCPUs (AMD EPYC).", "r²SCAN+rVV10 single point, 3 runs (150 atoms): 92 to 145 s each on 8 vCPUs (AMD EPYC).", "rev-vdW-DF2 and RPBE single points (150 atoms): 28 s on 8 vCPUs (AMD EPYC).", "HSE06 single point (150 atoms): 14 s on one H200.", "ωB97M-V single point (150 atoms): 23 s on one H200."]}